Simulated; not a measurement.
{"material": "amorphous In₀.₈Nb₀.₂O₁.₇ on 4H-SiC", "family": "amorphous insulators on GaN and silicon carbide", "design": {"channel": "4H-SiC", "host": "In", "guest": "Nb", "share": 0.2, "nitrogen": 0}, "what": "one periodic stack of amorphous In₀.₈Nb₀.₂O₁.₇ and 4H-SiC(0001), with two interfaces", "formula": "In32Nb8C120H24O80Si120", "method": "Quenched from the melt with the learned potential PET-MAD, and partly relaxed in r²SCAN with the channel's inner planes held. The barriers use this stack's line-up, HSE06 edges for the channel, and dielectric-dependent PBE0 edges for the vibrating glass. The channel is two mirrored halves, whose backs are capped with hydrogen and face each other across a gap.", "check_against_measurements": {"summary": "Barriers for holes were compared with 18 photoemission values from three groups, mostly of simple oxides on GaN. A change of insulator within one group's values was 0.63 eV off, against 1.03 eV for predicting no change, but among the metal oxides alone it was hardly better than predicting no change. Barriers for electrons failed the same check (1.6 eV off, no better than no change), and oxynitrides, the interface's own dipole and the other properties are unchecked.", "properties": {"barrier for holes": {"bar": "missed, with an error in a change of 0.63 eV, where 0.5 was allowed and predicting no change gives 1.03", "least_change_taken_as_resolved": "0.65 eV"}}, "failed": {"barrier for electrons": "an error in a change of 1.63 eV, against a bar of 0.50 and 1.60 for predicting no change"}}, "known_limit": "Against 12 measured cases on GaN and SiC, ten of this method's conduction edges were within about 0.8 eV, as often high as low. MgO's was about 3 eV too low, and that of an oxide of Al and Ti 1.5 eV too high. So a change in the barrier for electrons between insulators was no better than predicting none.", "caveats": ["By our own rule, a cell is partly crystallised if its cations' strongest Bragg peak is over half a perfect crystal's. Glassy ones have 0.15 to 0.4 of it, and some lie between.", "The hybrid's gaps of these glasses can miss those of real films by about 2 eV either way. Silica's is 9.9 eV against a measured 8.9 (Afanas'ev and Stesmans, 2000), and MgO's barriers on GaN are 2.3 eV for holes and 0.1 for electrons, against a measured 1.2 and 2.8 (Supardan and colleagues, 2019)."], "quench_ps": 13.8, "partly_crystallised": false, "strongest_bragg_peak_of_the_cations": 0.26, "barriers_ev": {"electrons": -1.716, "holes": 2.078}, "r2scan_gap_at_one_k_point_ev": 1.282, "largest_force_left_ev_angstrom": 0.068, "structure_from_learned_potential": {"lattice_angstrom": [[9.228, 5.328, 0.0], [-9.228, 5.328, 0.0], [0.0, 0.0, 46.595]], "sites_fractional": [["Si", 0.9999, 0.499, 0.5875], ["Si", 0.1705, 0.8337, 0.5887], ["Si", 0.0019, 0.0006, 0.5885], ["Si", 0.1681, 0.3319, 0.5884], ["Si", 0.3339, 0.6682, 0.5888], ["Si", 0.3346, 0.1667, 0.5892], ["Si", 0.5036, 0.5033, 0.5883], ["Si", 0.6689, 0.834, 0.5892], ["Si", 0.5015, 0.9985, 0.5894], ["Si", 0.6688, 0.3351, 0.5883], ["Si", 0.8373, 0.668, 0.587], ["Si", 0.8367, 0.17, 0.588], ["C", 0.1675, 0.6664, 0.5749], ["C", 0.3363, 0.0004, 0.5752], ["C", 0.1685, 0.167, 0.5748], ["C", 0.3349, 0.5011, 0.5755], ["C", 0.501, 0.8332, 0.5752], ["C", 0.5017, 0.3351, 0.5752], ["C", 0.6695, 0.6682, 0.5746], ["C", 0.8348, 0.0016, 0.5751], ["C", 0.6674, 0.1669, 0.5753], ["C", 0.8343, 0.4997, 0.574], ["C", 0.0041, 0.8348, 0.5747], ["C", 0.0031, 0.334, 0.5744], ["Si", 0.1669, 0.6668, 0.5343], ["Si", 0.3339, 0.0, 0.5346], ["Si", 0.1669, 0.1667, 0.5344], ["Si", 0.3335, 0.5002, 0.5345], ["Si", 0.5, 0.8334, 0.5346], ["Si", 0.5002, 0.3336, 0.5345], ["Si", 0.6669, 0.667, 0.5343], ["Si", 0.8334, 0.0002, 0.5345], ["Si", 0.6663, 0.1664, 0.5345], ["Si", 0.8332, 0.4997, 0.5339], ["Si", 0.001, 0.8338, 0.5343], ["Si", 0.0005, 0.3332, 0.5341], ["C", 0.1667, 0.5, 0.5207], ["C", 0.3333, 0.8333, 0.5207], ["C", 0.1667, 1.0, 0.5207], ["C", 0.3333, 0.3333, 0.5207], ["C", 0.5, 0.6667, 0.5207], ["C", 0.5, 0.1667, 0.5207], ["C", 0.6667, 0.5, 0.5207], ["C", 0.8333, 0.8333, 0.5207], ["C", 0.6667, 1.0, 0.5207], ["C", 0.8333, 0.3333, 0.5207], ["C", 0.0, 0.6667, 0.5207], ["C", 0.0, 0.1667, 0.5207], ["Si", 0.1667, 0.5, 0.4801], ["Si", 0.3333, 0.8333, 0.4801], ["Si", 0.1667, 1.0, 0.4801], ["Si", 0.3333, 0.3333, 0.4801], ["Si", 0.5, 0.6667, 0.4801], ["Si", 0.5, 0.1667, 0.4801], ["Si", 0.6667, 0.5, 0.4801], ["Si", 0.8333, 0.8333, 0.4801], ["Si", 0.6667, 1.0, 0.4801], ["Si", 0.8333, 0.3333, 0.4801], ["Si", 0.0, 0.6667, 0.4801], ["Si", 0.0, 0.1667, 0.4801], ["C", 0.1667, 0.6667, 0.4665], ["C", 0.3333, 0.0, 0.4665], ["C", 0.1667, 0.1667, 0.4665], ["C", 0.3333, 0.5, 0.4665], ["C", 0.5, 0.8333, 0.4665], ["C", 0.5, 0.3333, 0.4665], ["C", 0.6667, 0.6667, 0.4665], ["C", 0.8333, 0.0, 0.4665], ["C", 0.6667, 0.1667, 0.4665], ["C", 0.8333, 0.5, 0.4665], ["C", 0.0, 0.8333, 0.4665], ["C", 0.0, 0.3333, 0.4665], ["Si", 0.1667, 0.6667, 0.426], ["Si", 0.3333, 0.0, 0.426], ["Si", 0.1667, 0.1667, 0.426], ["Si", 0.3333, 0.5, 0.426], ["Si", 0.5, 0.8333, 0.426], ["Si", 0.5, 0.3333, 0.426], ["Si", 0.6667, 0.6667, 0.426], ["Si", 0.8333, 0.0, 0.426], ["Si", 0.6667, 0.1667, 0.426], ["Si", 0.8333, 0.5, 0.426], ["Si", 0.0, 0.8333, 0.426], ["Si", 0.0, 0.3333, 0.426], ["C", 1.0, 0.5, 0.4126], ["C", 0.1667, 0.8333, 0.4126], ["C", 0.0, 0.0, 0.4126], ["C", 0.1667, 0.3333, 0.4126], ["C", 0.3333, 0.6667, 0.4126], ["C", 0.3333, 0.1667, 0.4126], ["C", 0.5, 0.5, 0.4126], ["C", 0.6667, 0.8333, 0.4126], ["C", 0.5, 1.0, 0.4126], ["C", 0.6667, 0.3333, 0.4126], ["C", 0.8333, 0.6667, 0.4126], ["C", 0.8333, 0.1667, 0.4126], ["Si", 1.0, 0.5, 0.372], ["Si", 0.1667, 0.8333, 0.372], ["Si", 0.0, 0.0, 0.372], ["Si", 0.1667, 0.3333, 0.372], ["Si", 0.3333, 0.6667, 0.372], ["Si", 0.3333, 0.1667, 0.372], ["Si", 0.5, 0.5, 0.372], ["Si", 0.6667, 0.8333, 0.372], ["Si", 0.5, 1.0, 0.372], ["Si", 0.6667, 0.3333, 0.372], ["Si", 0.8333, 0.6667, 0.372], ["Si", 0.8333, 0.1667, 0.372], ["C", 0.1667, 0.6667, 0.3584], ["C", 0.3333, 0.0, 0.3584], ["C", 0.1667, 0.1667, 0.3584], ["C", 0.3333, 0.5, 0.3584], ["C", 0.5, 0.8333, 0.3584], ["C", 0.5, 0.3333, 0.3584], ["C", 0.6667, 0.6667, 0.3584], ["C", 0.8333, 0.0, 0.3584], ["C", 0.6667, 0.1667, 0.3584], ["C", 0.8333, 0.5, 0.3584], ["C", 0.0, 0.8333, 0.3584], ["C", 0.0, 0.3333, 0.3584], ["H", 0.1667, 0.6667, 0.3355], ["H", 0.3333, 0.0, 0.3355], ["H", 0.1667, 0.1667, 0.3355], ["H", 0.3333, 0.5, 0.3355], ["H", 0.5, 0.8333, 0.3355], ["H", 0.5, 0.3333, 0.3355], ["H", 0.6667, 0.6667, 0.3355], ["H", 0.8333, 0.0, 0.3355], ["H", 0.6667, 0.1667, 0.3355], ["H", 0.8333, 0.5, 0.3355], ["H", 0.0, 0.8333, 0.3355], ["H", 0.0, 0.3333, 0.3355], ["Si", 0.0045, 0.5057, 0.9999], ["Si", 0.1664, 0.8404, 0.9997], ["Si", 0.999, 1.0, 0.0013], ["Si", 0.169, 0.3338, 0.9999], ["Si", 0.3342, 0.6705, 0.9989], ["Si", 0.3354, 0.1705, 0.9988], ["Si", 0.5016, 0.5068, 0.9998], ["Si", 0.668, 0.8362, 0.0], ["Si", 0.4989, 0.9981, 0.9988], ["Si", 0.6653, 0.3332, 0.9992], ["Si", 0.8335, 0.6691, 0.9988], ["Si", 0.8373, 0.1704, 0.0005], ["C", 0.1685, 0.6722, 0.0131], ["C", 0.3359, 0.0045, 0.0128], ["C", 0.1685, 0.1678, 0.0134], ["C", 0.3327, 0.5028, 0.013], ["C", 0.5003, 0.8344, 0.0132], ["C", 0.5012, 0.3368, 0.0128], ["C", 0.6684, 0.6702, 0.0137], ["C", 0.8337, 0.0031, 0.0139], ["C", 0.6669, 0.1671, 0.0126], ["C", 0.8336, 0.5004, 0.0121], ["C", 0.9989, 0.834, 0.0141], ["C", 0.0032, 0.3374, 0.0133], ["Si", 0.1671, 0.6678, 0.0537], ["Si", 0.3339, 0.0009, 0.0535], ["Si", 0.1674, 0.1669, 0.0539], ["Si", 0.3332, 0.5007, 0.0536], ["Si", 0.4998, 0.8333, 0.0537], ["Si", 0.5002, 0.3338, 0.0536], ["Si", 0.6672, 0.6674, 0.0538], ["Si", 0.8331, 0.0003, 0.0542], ["Si", 0.6663, 0.1665, 0.0536], ["Si", 0.8332, 0.5001, 0.0534], ["Si", 0.9996, 0.833, 0.054], ["Si", 0.0008, 0.3342, 0.0539], ["C", 0.1667, 0.5, 0.0674], ["C", 0.3333, 0.8333, 0.0674], ["C", 0.1667, 1.0, 0.0674], ["C", 0.3333, 0.3333, 0.0674], ["C", 0.5, 0.6667, 0.0674], ["C", 0.5, 0.1667, 0.0674], ["C", 0.6667, 0.5, 0.0674], ["C", 0.8333, 0.8333, 0.0674], ["C", 0.6667, 1.0, 0.0674], ["C", 0.8333, 0.3333, 0.0674], ["C", 0.0, 0.6667, 0.0674], ["C", 0.0, 0.1667, 0.0674], ["Si", 0.1667, 0.5, 0.1081], ["Si", 0.3333, 0.8333, 0.1081], ["Si", 0.1667, 1.0, 0.1081], ["Si", 0.3333, 0.3333, 0.1081], ["Si", 0.5, 0.6667, 0.1081], ["Si", 0.5, 0.1667, 0.1081], ["Si", 0.6667, 0.5, 0.1081], ["Si", 0.8333, 0.8333, 0.1081], ["Si", 0.6667, 1.0, 0.1081], ["Si", 0.8333, 0.3333, 0.1081], ["Si", 0.0, 0.6667, 0.1081], ["Si", 0.0, 0.1667, 0.1081], ["C", 0.1667, 0.6667, 0.1216], ["C", 0.3333, 0.0, 0.1216], ["C", 0.1667, 0.1667, 0.1216], ["C", 0.3333, 0.5, 0.1216], ["C", 0.5, 0.8333, 0.1216], ["C", 0.5, 0.3333, 0.1216], ["C", 0.6667, 0.6667, 0.1216], ["C", 0.8333, 0.0, 0.1216], ["C", 0.6667, 0.1667, 0.1216], ["C", 0.8333, 0.5, 0.1216], ["C", 0.0, 0.8333, 0.1216], ["C", 0.0, 0.3333, 0.1216], ["Si", 0.1667, 0.6667, 0.1621], ["Si", 0.3333, 0.0, 0.1621], ["Si", 0.1667, 0.1667, 0.1621], ["Si", 0.3333, 0.5, 0.1621], ["Si", 0.5, 0.8333, 0.1621], ["Si", 0.5, 0.3333, 0.1621], ["Si", 0.6667, 0.6667, 0.1621], ["Si", 0.8333, 0.0, 0.1621], ["Si", 0.6667, 0.1667, 0.1621], ["Si", 0.8333, 0.5, 0.1621], ["Si", 0.0, 0.8333, 0.1621], ["Si", 0.0, 0.3333, 0.1621], ["C", 1.0, 0.5, 0.1755], ["C", 0.1667, 0.8333, 0.1755], ["C", 0.0, 0.0, 0.1755], ["C", 0.1667, 0.3333, 0.1755], ["C", 0.3333, 0.6667, 0.1755], ["C", 0.3333, 0.1667, 0.1755], ["C", 0.5, 0.5, 0.1755], ["C", 0.6667, 0.8333, 0.1755], ["C", 0.5, 1.0, 0.1755], ["C", 0.6667, 0.3333, 0.1755], ["C", 0.8333, 0.6667, 0.1755], ["C", 0.8333, 0.1667, 0.1755], ["Si", 1.0, 0.5, 0.2161], ["Si", 0.1667, 0.8333, 0.2161], ["Si", 0.0, 0.0, 0.2161], ["Si", 0.1667, 0.3333, 0.2161], ["Si", 0.3333, 0.6667, 0.2161], ["Si", 0.3333, 0.1667, 0.2161], ["Si", 0.5, 0.5, 0.2161], ["Si", 0.6667, 0.8333, 0.2161], ["Si", 0.5, 1.0, 0.2161], ["Si", 0.6667, 0.3333, 0.2161], ["Si", 0.8333, 0.6667, 0.2161], ["Si", 0.8333, 0.1667, 0.2161], ["C", 0.1667, 0.6667, 0.2297], ["C", 0.3333, 0.0, 0.2297], ["C", 0.1667, 0.1667, 0.2297], ["C", 0.3333, 0.5, 0.2297], ["C", 0.5, 0.8333, 0.2297], ["C", 0.5, 0.3333, 0.2297], ["C", 0.6667, 0.6667, 0.2297], ["C", 0.8333, 0.0, 0.2297], ["C", 0.6667, 0.1667, 0.2297], ["C", 0.8333, 0.5, 0.2297], ["C", 0.0, 0.8333, 0.2297], ["C", 0.0, 0.3333, 0.2297], ["H", 0.1667, 0.6667, 0.2526], ["H", 0.3333, 0.0, 0.2526], ["H", 0.1667, 0.1667, 0.2526], ["H", 0.3333, 0.5, 0.2526], ["H", 0.5, 0.8333, 0.2526], ["H", 0.5, 0.3333, 0.2526], ["H", 0.6667, 0.6667, 0.2526], ["H", 0.8333, 0.0, 0.2526], ["H", 0.6667, 0.1667, 0.2526], ["H", 0.8333, 0.5, 0.2526], ["H", 0.0, 0.8333, 0.2526], ["H", 0.0, 0.3333, 0.2526], ["O", 0.8439, 0.6676, 0.622], ["O", 0.1078, 0.7447, 0.6826], ["O", 0.6723, 0.0105, 0.9126], ["O", 0.838, 0.3343, 0.9141], ["O", 0.8473, 0.184, 0.965], ["O", 0.2539, 0.3735, 0.8058], ["In", 0.0026, 0.8716, 0.7693], ["O", 0.0753, 0.279, 0.9044], ["O", 0.9781, 0.984, 0.9108], ["O", 0.9918, 0.9957, 0.9665], ["In", 0.1804, 0.0086, 0.8453], ["O", 0.6667, 0.469, 0.906], ["In", 0.6197, 0.5986, 0.876], ["O", 0.9967, 0.5224, 0.8609], ["O", 0.2764, 0.5146, 0.8612], ["In", 0.7043, 0.9961, 0.651], ["In", 0.6794, 0.5282, 0.6508], ["O", 0.5023, 0.994, 0.6251], ["In", 0.2724, 0.7146, 0.8651], ["In", 0.6431, 0.5768, 0.762], ["In", 0.1491, 0.1395, 0.9382], ["O", 0.8984, 0.0636, 0.6749], ["O", 0.1956, 0.874, 0.756], ["O", 0.7684, 0.1804, 0.7399], ["O", 0.9857, 0.643, 0.911], ["O", 0.9861, 0.4841, 0.6225], ["O", 0.3349, 0.1666, 0.6237], ["O", 0.8244, 0.4734, 0.6724], ["O", 0.9212, 0.274, 0.7906], ["In", 0.738, 0.0004, 0.763], ["O", 0.4951, 0.5091, 0.7254], ["O", 0.1649, 0.8547, 0.9651], ["O", 0.1727, 0.8272, 0.6239], ["O", 0.2969, 0.6866, 0.8092], ["O", 0.8071, 0.7137, 0.6775], ["O", 0.7015, 0.8051, 0.7393], ["In", 0.1666, 0.7072, 0.9393], ["In", 0.9693, 0.6773, 0.8303], ["In", 0.5133, 0.8036, 0.9327], ["O", 0.0299, 0.3861, 0.6749], ["O", 0.3186, 0.7374, 0.9086], ["O", 0.3293, 0.6332, 0.6828], ["In", 0.9136, 0.624, 0.7078], ["O", 0.5014, 0.9898, 0.9635], ["Nb", 0.5522, 0.3051, 0.8288], ["O", 0.334, 0.6805, 0.9637], ["O", 0.0223, 0.898, 0.8156], ["O", 0.805, 0.7195, 0.7885], ["In", 0.8897, 0.357, 0.8291], ["In", 0.3372, 0.501, 0.6492], ["O", 0.6335, 0.7199, 0.9115], ["In", 0.4951, 0.7265, 0.72], ["Nb", 0.4223, 0.3185, 0.7098], ["In", 0.7793, 0.8139, 0.8245], ["O", 0.3959, 0.9875, 0.6836], ["O", 0.5003, 0.3482, 0.6704], ["In", 0.8735, 0.0816, 0.89], ["In", 0.2945, 0.7901, 0.6578], ["O", 0.7812, 0.5175, 0.7426], ["O", 0.9248, 0.522, 0.8], ["In", 0.5936, 0.0823, 0.7115], ["Nb", 0.8489, 0.4855, 0.8917], ["O", 0.9771, 0.8398, 0.7243], ["In", 0.8345, 0.8951, 0.703], ["Nb", 0.3872, 0.5704, 0.812], ["Nb", 0.6499, 0.0226, 0.8385], ["Nb", 0.1598, 0.4723, 0.7115], ["In", 0.318, 0.7885, 0.7693], ["O", 0.2621, 0.1614, 0.7253], ["O", 0.5523, 0.6553, 0.8369], ["O", 0.7159, 0.4006, 0.8546], ["O", 0.8231, 0.6941, 0.8573], ["O", 0.6681, 0.933, 0.8046], ["O", 0.8325, 0.6674, 0.9642], ["O", 0.3281, 0.6652, 0.6244], ["O", 0.3372, 0.1826, 0.9631], ["O", 0.5085, 0.5153, 0.6239], ["O", 0.8417, 0.1841, 0.6233], ["In", 0.0936, 0.2506, 0.7775], ["O", 0.6421, 0.1846, 0.8183], ["O", 0.6735, 0.3402, 0.6239], ["O", 0.4819, 0.6232, 0.7784], ["O", 0.1626, 0.3202, 0.9644], ["O", 0.2848, 0.6329, 0.737], ["O", 0.9568, 0.0407, 0.7672], ["O", 0.1401, 0.0115, 0.6734], ["O", 0.3739, 0.1396, 0.8278], ["O", 0.6511, 0.3187, 0.9631], ["O", 0.4743, 0.9088, 0.8542], ["O", 0.2579, 0.3539, 0.6837], ["Nb", 0.262, 0.3414, 0.8762], ["O", 0.1401, 0.3359, 0.7365], ["In", 0.2042, 0.9495, 0.7107], ["In", 0.487, 0.1598, 0.6506], ["O", 0.6677, 0.8317, 0.6237], ["O", 0.5732, 0.4128, 0.7974], ["O", 0.4445, 0.3837, 0.8589], ["O", 0.6914, 0.18, 0.669], ["O", 0.0212, 0.515, 0.9642], ["In", 0.1055, 0.1686, 0.6572], ["In", 0.0055, 0.8281, 0.6499], ["In", 0.8268, 0.8182, 0.9381], ["O", 0.6187, 0.8992, 0.6913], ["O", 0.1572, 0.813, 0.8547], ["O", 0.6736, 0.8433, 0.965], ["O", 0.5425, 0.2489, 0.7197], ["O", 0.0048, 0.4927, 0.7249], ["O", 0.3293, 0.298, 0.9117], ["In", 0.016, 0.3513, 0.9401], ["O", 0.1719, 0.3318, 0.6239], ["O", 0.1395, 0.171, 0.858], ["Nb", 0.874, 0.3526, 0.653], ["O", 0.5009, 0.5176, 0.9652], ["In", 0.6693, 0.1554, 0.9404], ["In", 0.5137, 0.3759, 0.9394], ["In", 0.8564, 0.3872, 0.7605], ["O", 0.7651, 0.9398, 0.856], ["O", 0.8117, 0.1908, 0.8591], ["O", 0.0041, 0.9983, 0.6232], ["O", 0.5102, 0.9131, 0.7465]]}, "structure_after_r2scan": {"lattice_angstrom": [[9.228, 5.328, 0.0], [-9.228, 5.328, 0.0], [0.0, 0.0, 46.595]], "sites_fractional": [["Si", 0.9972, 0.4968, 0.5875], ["Si", 0.1693, 0.8324, 0.589], ["Si", 0.9996, 0.9986, 0.5885], ["Si", 0.1638, 0.329, 0.5881], ["Si", 0.332, 0.6663, 0.5894], ["Si", 0.3306, 0.1649, 0.5889], ["Si", 0.5006, 0.5009, 0.588], ["Si", 0.6667, 0.8314, 0.589], ["Si", 0.4984, 0.997, 0.5887], ["Si", 0.6664, 0.3337, 0.5878], ["Si", 0.8349, 0.6659, 0.5869], ["Si", 0.8335, 0.1675, 0.5877], ["C", 0.1657, 0.6647, 0.5754], ["C", 0.3337, 0.9992, 0.5752], ["C", 0.1653, 0.1649, 0.5747], ["C", 0.3319, 0.499, 0.5758], ["C", 0.4989, 0.8314, 0.5754], ["C", 0.4989, 0.3329, 0.5752], ["C", 0.6672, 0.666, 0.5747], ["C", 0.8329, 0.9998, 0.5752], ["C", 0.6651, 0.1654, 0.5752], ["C", 0.8325, 0.4983, 0.574], ["C", 0.0023, 0.8332, 0.575], ["C", 0.9999, 0.3321, 0.5744], ["Si", 0.1666, 0.6664, 0.5345], ["Si", 0.3334, 0.9997, 0.5345], ["Si", 0.1663, 0.1662, 0.5343], ["Si", 0.333, 0.4999, 0.5345], ["Si", 0.4996, 0.8329, 0.5346], ["Si", 0.4998, 0.3332, 0.5344], ["Si", 0.6666, 0.6666, 0.5342], ["Si", 0.8332, 1.0, 0.5345], ["Si", 0.666, 0.1661, 0.5343], ["Si", 0.833, 0.4995, 0.5338], ["Si", 0.0009, 0.8336, 0.5343], ["Si", 1.0, 0.3329, 0.534], ["C", 0.1667, 0.5, 0.5207], ["C", 0.3333, 0.8333, 0.5207], ["C", 0.1667, 1.0, 0.5207], ["C", 0.3333, 0.3333, 0.5207], ["C", 0.5, 0.6667, 0.5207], ["C", 0.5, 0.1667, 0.5207], ["C", 0.6667, 0.5, 0.5207], ["C", 0.8333, 0.8333, 0.5207], ["C", 0.6667, 1.0, 0.5207], ["C", 0.8333, 0.3333, 0.5207], ["C", 0.0, 0.6667, 0.5207], ["C", 0.0, 0.1667, 0.5207], ["Si", 0.1667, 0.5, 0.4801], ["Si", 0.3333, 0.8333, 0.4801], ["Si", 0.1667, 1.0, 0.4801], ["Si", 0.3333, 0.3333, 0.4801], ["Si", 0.5, 0.6667, 0.4801], ["Si", 0.5, 0.1667, 0.4801], ["Si", 0.6667, 0.5, 0.4801], ["Si", 0.8333, 0.8333, 0.4801], ["Si", 0.6667, 1.0, 0.4801], ["Si", 0.8333, 0.3333, 0.4801], ["Si", 0.0, 0.6667, 0.4801], ["Si", 0.0, 0.1667, 0.4801], ["C", 0.1667, 0.6667, 0.4665], ["C", 0.3333, 0.0, 0.4665], ["C", 0.1667, 0.1667, 0.4665], ["C", 0.3333, 0.5, 0.4665], ["C", 0.5, 0.8333, 0.4665], ["C", 0.5, 0.3333, 0.4665], ["C", 0.6667, 0.6667, 0.4665], ["C", 0.8333, 0.0, 0.4665], ["C", 0.6667, 0.1667, 0.4665], ["C", 0.8333, 0.5, 0.4665], ["C", 0.0, 0.8333, 0.4665], ["C", 0.0, 0.3333, 0.4665], ["Si", 0.1667, 0.6667, 0.426], ["Si", 0.3333, 0.0, 0.426], ["Si", 0.1667, 0.1667, 0.426], ["Si", 0.3333, 0.5, 0.426], ["Si", 0.5, 0.8333, 0.426], ["Si", 0.5, 0.3333, 0.426], ["Si", 0.6667, 0.6667, 0.426], ["Si", 0.8333, 0.0, 0.426], ["Si", 0.6667, 0.1667, 0.426], ["Si", 0.8333, 0.5, 0.426], ["Si", 0.0, 0.8333, 0.426], ["Si", 0.0, 0.3333, 0.426], ["C", 1.0, 0.5, 0.4126], ["C", 0.1667, 0.8333, 0.4126], ["C", 0.0, 0.0, 0.4126], ["C", 0.1667, 0.3333, 0.4126], ["C", 0.3333, 0.6667, 0.4126], ["C", 0.3333, 0.1667, 0.4126], ["C", 0.5, 0.5, 0.4126], ["C", 0.6667, 0.8333, 0.4126], ["C", 0.5, 1.0, 0.4126], ["C", 0.6667, 0.3333, 0.4126], ["C", 0.8333, 0.6667, 0.4126], ["C", 0.8333, 0.1667, 0.4126], ["Si", 1.0, 0.5, 0.372], ["Si", 0.1667, 0.8333, 0.372], ["Si", 0.0, 0.0, 0.372], ["Si", 0.1667, 0.3333, 0.372], ["Si", 0.3333, 0.6667, 0.372], ["Si", 0.3333, 0.1667, 0.372], ["Si", 0.5, 0.5, 0.372], ["Si", 0.6667, 0.8333, 0.372], ["Si", 0.5, 1.0, 0.372], ["Si", 0.6667, 0.3333, 0.372], ["Si", 0.8333, 0.6667, 0.372], ["Si", 0.8333, 0.1667, 0.372], ["C", 0.1667, 0.6667, 0.3584], ["C", 0.3333, 0.0, 0.3584], ["C", 0.1667, 0.1667, 0.3584], ["C", 0.3333, 0.5, 0.3584], ["C", 0.5, 0.8333, 0.3584], ["C", 0.5, 0.3333, 0.3584], ["C", 0.6667, 0.6667, 0.3584], ["C", 0.8333, 0.0, 0.3584], ["C", 0.6667, 0.1667, 0.3584], ["C", 0.8333, 0.5, 0.3584], ["C", 0.0, 0.8333, 0.3584], ["C", 0.0, 0.3333, 0.3584], ["H", 0.1667, 0.6667, 0.3355], ["H", 0.3333, 0.0, 0.3355], ["H", 0.1667, 0.1667, 0.3355], ["H", 0.3333, 0.5, 0.3355], ["H", 0.5, 0.8333, 0.3355], ["H", 0.5, 0.3333, 0.3355], ["H", 0.6667, 0.6667, 0.3355], ["H", 0.8333, 0.0, 0.3355], ["H", 0.6667, 0.1667, 0.3355], ["H", 0.8333, 0.5, 0.3355], ["H", 0.0, 0.8333, 0.3355], ["H", 0.0, 0.3333, 0.3355], ["Si", 0.0033, 0.5032, 0.0], ["Si", 0.1653, 0.8384, 0.9997], ["Si", 0.9978, 0.9979, 0.0014], ["Si", 0.1678, 0.3313, 0.9999], ["Si", 0.333, 0.6681, 0.9992], ["Si", 0.3347, 0.1684, 0.9991], ["Si", 0.5007, 0.5053, 0.9998], ["Si", 0.6672, 0.8343, 0.0004], ["Si", 0.4977, 0.9957, 0.999], ["Si", 0.6645, 0.3311, 0.9993], ["Si", 0.8326, 0.6668, 0.999], ["Si", 0.836, 0.1682, 0.0008], ["C", 0.1674, 0.6703, 0.013], ["C", 0.3349, 0.0024, 0.0128], ["C", 0.1675, 0.1657, 0.0134], ["C", 0.3317, 0.5006, 0.0129], ["C", 0.4994, 0.8323, 0.0133], ["C", 0.5007, 0.3356, 0.0127], ["C", 0.6678, 0.6685, 0.0137], ["C", 0.8329, 0.0013, 0.014], ["C", 0.6658, 0.1652, 0.0126], ["C", 0.8329, 0.4985, 0.0121], ["C", 0.9981, 0.8322, 0.014], ["C", 0.0025, 0.3354, 0.0133], ["Si", 0.1669, 0.6675, 0.0537], ["Si", 0.3337, 0.0005, 0.0536], ["Si", 0.1672, 0.1665, 0.054], ["Si", 0.3329, 0.5002, 0.0537], ["Si", 0.4997, 0.8329, 0.0538], ["Si", 0.5001, 0.3337, 0.0536], ["Si", 0.667, 0.6671, 0.0539], ["Si", 0.8329, 0.9999, 0.0543], ["Si", 0.6661, 0.1661, 0.0537], ["Si", 0.8331, 0.4997, 0.0535], ["Si", 0.9994, 0.8327, 0.0541], ["Si", 0.0007, 0.3339, 0.054], ["C", 0.1667, 0.5, 0.0674], ["C", 0.3333, 0.8333, 0.0674], ["C", 0.1667, 1.0, 0.0674], ["C", 0.3333, 0.3333, 0.0674], ["C", 0.5, 0.6667, 0.0674], ["C", 0.5, 0.1667, 0.0674], ["C", 0.6667, 0.5, 0.0674], ["C", 0.8333, 0.8333, 0.0674], ["C", 0.6667, 1.0, 0.0674], ["C", 0.8333, 0.3333, 0.0674], ["C", 0.0, 0.6667, 0.0674], ["C", 0.0, 0.1667, 0.0674], ["Si", 0.1667, 0.5, 0.1081], ["Si", 0.3333, 0.8333, 0.1081], ["Si", 0.1667, 1.0, 0.1081], ["Si", 0.3333, 0.3333, 0.1081], ["Si", 0.5, 0.6667, 0.1081], ["Si", 0.5, 0.1667, 0.1081], ["Si", 0.6667, 0.5, 0.1081], ["Si", 0.8333, 0.8333, 0.1081], ["Si", 0.6667, 1.0, 0.1081], ["Si", 0.8333, 0.3333, 0.1081], ["Si", 0.0, 0.6667, 0.1081], ["Si", 0.0, 0.1667, 0.1081], ["C", 0.1667, 0.6667, 0.1216], ["C", 0.3333, 0.0, 0.1216], ["C", 0.1667, 0.1667, 0.1216], ["C", 0.3333, 0.5, 0.1216], ["C", 0.5, 0.8333, 0.1216], ["C", 0.5, 0.3333, 0.1216], ["C", 0.6667, 0.6667, 0.1216], ["C", 0.8333, 0.0, 0.1216], ["C", 0.6667, 0.1667, 0.1216], ["C", 0.8333, 0.5, 0.1216], ["C", 0.0, 0.8333, 0.1216], ["C", 0.0, 0.3333, 0.1216], ["Si", 0.1667, 0.6667, 0.1621], ["Si", 0.3333, 0.0, 0.1621], ["Si", 0.1667, 0.1667, 0.1621], ["Si", 0.3333, 0.5, 0.1621], ["Si", 0.5, 0.8333, 0.1621], ["Si", 0.5, 0.3333, 0.1621], ["Si", 0.6667, 0.6667, 0.1621], ["Si", 0.8333, 0.0, 0.1621], ["Si", 0.6667, 0.1667, 0.1621], ["Si", 0.8333, 0.5, 0.1621], ["Si", 0.0, 0.8333, 0.1621], ["Si", 0.0, 0.3333, 0.1621], ["C", 1.0, 0.5, 0.1755], ["C", 0.1667, 0.8333, 0.1755], ["C", 0.0, 0.0, 0.1755], ["C", 0.1667, 0.3333, 0.1755], ["C", 0.3333, 0.6667, 0.1755], ["C", 0.3333, 0.1667, 0.1755], ["C", 0.5, 0.5, 0.1755], ["C", 0.6667, 0.8333, 0.1755], ["C", 0.5, 1.0, 0.1755], ["C", 0.6667, 0.3333, 0.1755], ["C", 0.8333, 0.6667, 0.1755], ["C", 0.8333, 0.1667, 0.1755], ["Si", 1.0, 0.5, 0.2161], ["Si", 0.1667, 0.8333, 0.2161], ["Si", 0.0, 0.0, 0.2161], ["Si", 0.1667, 0.3333, 0.2161], ["Si", 0.3333, 0.6667, 0.2161], ["Si", 0.3333, 0.1667, 0.2161], ["Si", 0.5, 0.5, 0.2161], ["Si", 0.6667, 0.8333, 0.2161], ["Si", 0.5, 1.0, 0.2161], ["Si", 0.6667, 0.3333, 0.2161], ["Si", 0.8333, 0.6667, 0.2161], ["Si", 0.8333, 0.1667, 0.2161], ["C", 0.1667, 0.6667, 0.2297], ["C", 0.3333, 0.0, 0.2297], ["C", 0.1667, 0.1667, 0.2297], ["C", 0.3333, 0.5, 0.2297], ["C", 0.5, 0.8333, 0.2297], ["C", 0.5, 0.3333, 0.2297], ["C", 0.6667, 0.6667, 0.2297], ["C", 0.8333, 0.0, 0.2297], ["C", 0.6667, 0.1667, 0.2297], ["C", 0.8333, 0.5, 0.2297], ["C", 0.0, 0.8333, 0.2297], ["C", 0.0, 0.3333, 0.2297], ["H", 0.1667, 0.6667, 0.2526], ["H", 0.3333, 0.0, 0.2526], ["H", 0.1667, 0.1667, 0.2526], ["H", 0.3333, 0.5, 0.2526], ["H", 0.5, 0.8333, 0.2526], ["H", 0.5, 0.3333, 0.2526], ["H", 0.6667, 0.6667, 0.2526], ["H", 0.8333, 0.0, 0.2526], ["H", 0.6667, 0.1667, 0.2526], ["H", 0.8333, 0.5, 0.2526], ["H", 0.0, 0.8333, 0.2526], ["H", 0.0, 0.3333, 0.2526], ["O", 0.8414, 0.6633, 0.6219], ["O", 0.1117, 0.745, 0.6829], ["O", 0.6707, 0.0032, 0.913], ["O", 0.8336, 0.3231, 0.9138], ["O", 0.8443, 0.1799, 0.9652], ["O", 0.2423, 0.3635, 0.8056], ["In", 0.9954, 0.8596, 0.7702], ["O", 0.0718, 0.2738, 0.9037], ["O", 0.9753, 0.9776, 0.9107], ["O", 0.989, 0.9929, 0.9665], ["In", 0.1689, 0.9951, 0.8455], ["O", 0.6628, 0.4617, 0.9059], ["In", 0.6103, 0.5881, 0.8763], ["O", 0.9843, 0.5072, 0.8602], ["O", 0.2711, 0.5059, 0.8617], ["In", 0.6811, 0.9865, 0.6497], ["In", 0.6751, 0.5262, 0.6503], ["O", 0.4972, 0.9932, 0.6248], ["In", 0.2763, 0.71, 0.8654], ["In", 0.6268, 0.5535, 0.7615], ["In", 0.1487, 0.1336, 0.9387], ["O", 0.8639, 0.0556, 0.676], ["O", 0.1956, 0.8752, 0.7578], ["O", 0.7524, 0.1705, 0.7383], ["O", 0.9828, 0.6299, 0.9107], ["O", 0.9803, 0.4781, 0.6227], ["O", 0.3251, 0.1635, 0.6236], ["O", 0.8175, 0.4666, 0.6721], ["O", 0.9127, 0.2648, 0.7891], ["In", 0.73, 0.9906, 0.7604], ["O", 0.4817, 0.4995, 0.7254], ["O", 0.1634, 0.8525, 0.9649], ["O", 0.1762, 0.8287, 0.6245], ["O", 0.2892, 0.6765, 0.8088], ["O", 0.8041, 0.7047, 0.6777], ["O", 0.6965, 0.8176, 0.7317], ["In", 0.1641, 0.702, 0.9399], ["In", 0.9667, 0.6638, 0.8317], ["In", 0.5103, 0.7972, 0.9336], ["O", 0.0135, 0.367, 0.6755], ["O", 0.3172, 0.7352, 0.9088], ["O", 0.3097, 0.6063, 0.6829], ["In", 0.9073, 0.6115, 0.707], ["O", 0.4986, 0.9847, 0.9636], ["Nb", 0.5403, 0.2946, 0.8297], ["O", 0.3311, 0.6762, 0.9638], ["O", 0.0097, 0.8784, 0.8159], ["O", 0.7845, 0.7198, 0.7848], ["In", 0.8752, 0.3441, 0.8278], ["In", 0.3274, 0.4873, 0.6482], ["O", 0.6288, 0.7117, 0.9116], ["In", 0.4843, 0.7235, 0.7168], ["Nb", 0.4064, 0.3099, 0.7092], ["In", 0.7656, 0.7958, 0.8235], ["O", 0.3744, 0.0076, 0.6829], ["O", 0.4948, 0.3489, 0.6709], ["In", 0.8675, 0.0705, 0.8893], ["In", 0.3119, 0.7982, 0.6595], ["O", 0.771, 0.505, 0.7422], ["O", 0.9123, 0.5133, 0.7996], ["In", 0.5732, 0.079, 0.7102], ["Nb", 0.842, 0.4737, 0.8919], ["O", 0.9691, 0.8162, 0.7265], ["In", 0.8615, 0.8973, 0.7012], ["Nb", 0.378, 0.5601, 0.8115], ["Nb", 0.6458, 0.013, 0.8367], ["Nb", 0.1498, 0.4607, 0.7107], ["In", 0.3113, 0.7785, 0.7683], ["O", 0.2485, 0.1517, 0.7258], ["O", 0.5412, 0.6441, 0.8369], ["O", 0.7046, 0.3841, 0.8548], ["O", 0.8116, 0.6782, 0.8564], ["O", 0.6628, 0.9256, 0.8026], ["O", 0.8306, 0.6627, 0.9642], ["O", 0.3271, 0.6624, 0.6251], ["O", 0.3372, 0.1801, 0.9633], ["O", 0.5033, 0.5094, 0.6238], ["O", 0.8344, 0.1781, 0.6234], ["In", 0.0853, 0.2394, 0.7767], ["O", 0.6341, 0.1752, 0.8181], ["O", 0.6702, 0.3385, 0.6236], ["O", 0.4751, 0.6141, 0.7782], ["O", 0.1602, 0.3151, 0.9642], ["O", 0.2775, 0.6255, 0.7364], ["O", 0.9496, 0.0298, 0.7662], ["O", 0.0769, 0.9884, 0.679], ["O", 0.3659, 0.1249, 0.8293], ["O", 0.6495, 0.3147, 0.9631], ["O", 0.4726, 0.8998, 0.8535], ["O", 0.2407, 0.3338, 0.6827], ["Nb", 0.2512, 0.3299, 0.8767], ["O", 0.1363, 0.3292, 0.7364], ["In", 0.1923, 0.9418, 0.7115], ["In", 0.4832, 0.1651, 0.6489], ["O", 0.667, 0.8272, 0.6237], ["O", 0.5605, 0.401, 0.7979], ["O", 0.4374, 0.3733, 0.859], ["O", 0.6786, 0.1775, 0.6687], ["O", 0.0194, 0.51, 0.9641], ["In", 0.0738, 0.1586, 0.6569], ["In", 0.0061, 0.8195, 0.6488], ["In", 0.824, 0.8142, 0.9388], ["O", 0.5306, 0.8775, 0.6833], ["O", 0.1554, 0.8035, 0.8551], ["O", 0.6724, 0.8407, 0.9651], ["O", 0.5293, 0.2471, 0.7212], ["O", 0.9982, 0.4855, 0.725], ["O", 0.3263, 0.2924, 0.9115], ["In", 0.0122, 0.3442, 0.9404], ["O", 0.16, 0.3243, 0.6237], ["O", 0.1319, 0.1592, 0.858], ["Nb", 0.8646, 0.3448, 0.6521], ["O", 0.4992, 0.5169, 0.9652], ["In", 0.666, 0.1484, 0.9409], ["In", 0.5121, 0.3733, 0.9402], ["In", 0.8453, 0.3748, 0.7595], ["O", 0.7611, 0.93, 0.8545], ["O", 0.8083, 0.1785, 0.8578], ["O", 0.0016, 0.9939, 0.6236], ["O", 0.5003, 0.9067, 0.7449]]}, "definitions": "The barrier for holes is the channel's valence edge less the insulator's, and that for electrons is the insulator's conduction edge less the channel's. By our own rule, the glass's valence edge passes over one filled level for every 20 anions, which in oxides usually puts it 0.2 to 0.7 eV under the highest, and with nitrogen can put it further. Its conduction edge passes over up to as many empty levels that are spread over fewer than ten atoms.", "run_times": ["r²SCAN and HSE06 on the channel's crystal (8 atoms): 8 s on 16 vCPUs (Intel Xeon).", "melt, quench and vibrations of the glass with PET-MAD, 6 runs (108 atoms): 2,076 to 2,560 s each on 4 vCPUs (AMD EPYC).", "r²SCAN relaxation of the glass in the DFT code, 6 runs (108 atoms): 312 to 765 s each on 16 vCPUs (AMD EPYC, Intel Xeon).", "levels of the glass in the DFT code, once with HSE06 and twice with dielectric-dependent PBE0, 6 runs (108 atoms): 258 to 495 s each on 16 vCPUs (AMD EPYC).", "melt and quench of the insulator on the channel with PET-MAD, 10 runs (288 atoms): 1,340 to 3,153 s each on 16 vCPUs (AMD EPYC).", "r²SCAN relaxation of the stack in the DFT code, 10 runs (384 atoms): 210 to 680 s each on 16 vCPUs (AMD EPYC, Intel Xeon)."]}